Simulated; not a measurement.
{"formula": "KLiMnI4", "space_group": "I-4", "property": "magnetocrystalline anisotropy and orbital moments", "method": {"name": "r²SCAN with spin–orbit coupling, in the projected form, by second variation", "program": "dft", "known_error": "On insulators with first-row d³ or high-spin d⁵ ions in our tests, it missed the measured anisotropy by up to 0.35 meV per magnetic atom. On eight of those in the DFT code, second variation missed by up to 0.13 meV, which was half of that crystal's measured value, and gave the wrong sign for one with a tiny anisotropy. r²SCAN has no unique form for spins that can tilt. On 60 random magnets with small cells, in the DFT code but with older PAW data and coarser k-meshes, the spin–orbit part in its multicollinear form, which we trust less, differed from the projected form's by a median of 21%, and had the other sign for 6. In the projected form, second variation came within 10% of self-consistent runs for 56 of the 58 of those that had both."}, "notes": ["These values belong to the calculated collinear order, which may well not be the real one, and another order would have others.", "In the calculated order, spins are opposed in half of the Mn–Mn pairs at 7.11 Å and in all at 7.75 Å. The real crystal's pattern can be another.", "Spin–orbit coupling is added to the collinear state by second variation. In r²SCAN the spin moments within atomic spheres are Mn ±4.50 μB. This calculation leaves out the U, so its moments and gap differ from the ground state's. Without spin–orbit coupling, and on a rough k-mesh, the gap is about 2.9 eV.", "None of the insulators with first-row d³ or high-spin d⁵ ions that we set against measurement had a measured anisotropy over 0.3 meV per magnetic atom. Where the calculated one was larger, PBE and r²SCAN have differed by as much as a factor of two or three.", "The anisotropy is for 0 K, and includes the dipolar energy. We haven't tested the orbital moments against measurements.", "The remaining notes are on the crystal's structure and ground state.", "In our tests on five chlorides and bromides, the gap in r²SCAN with a U was up to 1.5 eV too narrow.", "With spin–orbit coupling a gap in r²SCAN+U+rVV10 is usually too narrow, so it needn't be nearer the real one than the gap without.", "r²SCAN+U+rVV10 can choose the wrong magnetic order, or give one to a crystal that really has none."], "caution": "The crystal's structure or ground state is in some doubt; see the notes after the results.", "values": {"anisotropy_constant_MJ_per_m3": 0.45, "anisotropy_energy_meV_per_magnetic_atom": 0.77, "easy_axis": "c", "hard_axis": "[3 −4 0]", "direction_is_clear_of_the_known_error": true, "orbital_moments_μB": {"spins along c": {"Mn": 0.039, "I": 0.002}, "spins along [430]": {"Mn": 0.018, "I": 0.003}}}, "structure": {"cell": {"a": 7.753, "c": 9.063}, "sites": [["K", "2a", 0, 0, 0], ["Li", "2b", 0, 0, 0.5], ["Mn", "2c", 0, 0.5, 0.25], ["I", "8g", 0.1984, 0.2254, 0.3436]], "relaxed_in": "r²SCAN+U+rVV10 (U = 1.7 eV on Mn)", "starting_structure": "a calculated one from the Alexandria database"}, "ground_state": {"method": "r²SCAN+U+rVV10", "program": "dft", "energy_above_hull_meV_per_atom": 58, "magnetic_order": "antiferromagnetic"}, "notes_on_the_results": {"notes": ["The easiest direction is c. Spins along [430] cost 0.77 meV per magnetic atom more, and along [3 −4 0], the hardest, 0.81. The barrier between the first two is K = 0.45 MJ/m³. The order has less symmetry than the crystal, and this is for the domain whose spins are reversed by the shortest step along [1 −1 1] and kept by that along [111].", "In meV per magnetic atom, the energy along [430] less that along c is made of +0.77 from spin–orbit coupling in second variation and +0.00 from the dipolar fields between the atoms (without a sample's shape). Half the change in each element's spin–orbit energy is K +0.00, Li +0.00, Mn +0.38, I +0.36. That splits what two elements cause together equally between them, and would add up to the first part if second order were exact.", "Orbital moments are means over a site's atoms, projected on orthogonalised (Löwdin) atomic orbitals, in second variation, and positive where parallel to the atom's spin.", "The dipolar part is summed over the spin density of the run without spin–orbit coupling. It leaves out each atom's field on itself, taking an atom to be all the points that lie nearest to it.", "In its projected form, r²SCAN sees the spin density only along the direction that is being tested, so a tilt of the spins away from that direction has no exchange field.", "The finest k-mesh has 240 points, with a smearing of 0.05 eV. The directions are compared by their free energies at that smearing. The PAW data and the cutoff, of 528 eV, are the defaults of the DFT code.", "The remaining notes are on the crystal's structure and ground state.", "The crystal's relaxation moved far from the starting structure.", "The spins lie 7.1 Å or more apart and hardly couple, so they would be paramagnetic at all but the lowest temperatures."]}, "run_times": {"this_property": ["r²SCAN single point (14 atoms, 30 k-points, spin-polarised): 43 s on 8 vCPUs (Intel Xeon).", "NumPy and SciPy, dipolar sum over the spin density: 7 s on 8 vCPUs (Intel Xeon).", "r²SCAN single point with force-theorem magnetic anisotropy, continued from the converged state, 2 runs (14 atoms, 30 k-points, spin-polarised): 53 s and 3.4 min (240-point k-mesh for the non-self-consistent bands) on 8 vCPUs (Intel Xeon).", "Together these used 41 vCPU-minutes."]}}